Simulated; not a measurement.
{"formula": "Cu2ZnSiSe2S2", "space_group": "C2", "property": "point defect", "of": {"defect": "Co on Zn's site"}, "method": {"name": "DD-RSH-CAM supercell at one k-point, with the atoms held where r²SCAN left them after a search in PBEsol, and corrected for its size", "program": "VASP 6.6.1, with our DFT code for the band gap and the permittivities, and pydefect 0.10.1 for the correction", "known_error": "Only four levels of V to Ni in semiconductors were checked, which were 0.5 eV from measured ones on average and up to 1.2."}, "notes": ["Charges from +3 to −3 were calculated, in a supercell of 48 atoms whose images lie 10.1 Å apart. There, at one mean-value k-point, away from Γ, VASP relaxed 38 defect structures with PBEsol, and then, with r²SCAN, the best at each charge that the defect held. A relaxation stops, often at its first step in the second functional, once it is predicted to gain under 4 meV more in the first or 8 meV in the second, and that gain is counted. One that runs out of steps may have up to 50 meV left. The size correction (after Kumagai and Oba) uses a static permittivity of 9.2 to 10.2 by axis.", "Where Co has a partly filled d or f shell, its levels are less sure, since its structures and spins come from semilocal functionals, and a hybrid too can misplace such a shell.", "Only the nearest neighbours are listed, so longer bonds may be left out.", "The remaining notes are on the crystal's structure and ground state.", "r²SCAN puts Cu's and Ag's filled d levels too high, so such a compound's gap is typically 0.6 to 1.1 eV too narrow, and can close."], "caution": "Some of these results are doubtful; see the notes after them.", "values": {"host_band_gap_eV": 2.62, "stable_charges": [0], "transition_levels": []}, "structure": {"cell": {"a": 12.006, "b": 5.363, "c": 5.373, "beta": 116.04}, "sites": [["Cu", "4c", 0.2502, 0, 0.2811], ["Zn", "2a", 0, 0.4911, 0], ["Si", "2b", 0, 0.0148, 0.5], ["Se", "4c", 0.1277, 0.7682, 0.8631], ["S", "4c", 0.1204, 0.2381, 0.3859]], "relaxed_in": "r²SCAN", "starting_structure": "a calculated one from the Open Quantum Materials Database"}, "ground_state": {"method": "r²SCAN", "program": "our DFT code", "energy_above_hull_meV_per_atom": 10, "magnetic_order": "none"}, "notes_on_the_results": {"notes": ["VASP then ran DD-RSH-CAM on seven of the defect's structures and on the perfect cell, with the atoms held. Those are the states that were stable in r²SCAN or might become so, with any other spin that lay lowest in PBEsol but that neither of the two could hold, and the hybrid hasn't tested any other charge. The valence-band top is the perfect cell's highest level, moved by r²SCAN's step from its k-point to the true top, and the gap of 2.6 eV is DD-RSH-CAM's by our DFT code. DD-RSH-CAM's share of exact exchange falls from 100% at short range to 13% at long range, which is the inverse of the crystal's electronic permittivity, and is half way between at 0.4 Å. In our tests DD-RSH-CAM gives Cu₂O its measured gap, but makes those of CuCl, CuBr and CuI 0.5 to 0.8 eV too wide.", "The defect is neutral at every Fermi level, with no level found in the gap. No positive state was found to be stable in the gap (though the crossing (+3/0) lies only 0.15 eV inside the valence band). No negative state was found to be stable in the gap (though the crossing (0/−1) lies only 0.42 eV inside the conduction band).", "Counting from the valence-band top, the study from r²SCAN's energies, in HSE06's gap of 2.1 eV, has (0/−1) at 1.52 eV. That puts (0/−1) 0.54 eV below HSE06's conduction-band bottom.", "At a charge of 0, with three unpaired electrons and 97% of the atoms' spin on one Co, it has 2 S at 2.31 Å and 2 Se at 2.45 Å, where Zn had 2 S at 2.37 Å and 2 Se at 2.47 Å.", "In DD-RSH-CAM some of the charge is in a band at a charge of +1, so that state is left out.", "At a charge of +3, DD-RSH-CAM leaves a force of 1.4 eV/Å, net of any in the perfect cell, on an atom of a localised state that misses being stable by 0.44 eV, so that state might gain up to some tenths of an eV by relaxing."]}, "run_times": {"this_property": ["Our DFT code, r²SCAN DFPT permittivity and Born charges with their ground state (8 atoms, 128 k-points, further k-points of its own for the field's response): 56 s on 16 vCPUs (AMD EPYC).", "Our DFT code, RPA@r²SCAN dielectric matrix at one q-point with its ground state (8 atoms, 4 k-points, 648 empty bands, 150 eV screening cutoff): 11 s on 16 vCPUs (AMD EPYC).", "Our DFT code, DD-RSH-CAM single point (8 atoms, 5×5×5 k-mesh): 87 s on 16 vCPUs (AMD EPYC).", "Our DFT code, DD-RSH-CAM's screened stand-in single point with band energies (8 atoms, 5×5×5 k-mesh, bands at 2 k-points): 2.6 min on 16 vCPUs (AMD EPYC).", "Our DFT code, r²SCAN single point (8 atoms, 60 k-points): 18 s on 4 vCPUs (AMD EPYC 7R13).", "Our DFT code, HSE06 single point with band energies (8 atoms, 5×5×5 k-mesh, bands at 2 k-points): 68 s on 16 vCPUs (AMD EPYC).", "Our DFT code, r²SCAN single point with band energies (8 atoms, 128 k-points, bands at 4 k-points): 18 s on 4 vCPUs (Intel Xeon 6975P-C).", "Our DFT code, r²SCAN DFPT Γ-point phonons, permittivity and Born charges with their ground state (8 atoms, 128 k-points, further k-points of its own for the field's response): 6 s on one H100 GPU.", "pydefect, finite-size charge corrections, 47 runs: 2 to 3 s each on 4 vCPUs, summing to 99 s.", "Its runs, timed or not, include those on the perfect crystal, and the semilocal search for the defect's structures."]}}